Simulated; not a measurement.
{"property": "core-level binding energies and their shifts (XPS)", "molecule": "MeNH2", "molecule_name": "methylamine", "structure_from": "One conformer of a single free molecule, which r²SCAN+rVV10 in our DFT code relaxed from the learned potential OrbMol's. Some such vapours are largely dimers, and some of these compounds may never have been made.", "series": ["Core levels of ammonia and the methylamines, as free molecules, changing the number of methyl groups", "Core levels of ammonia and the primary amines, RNH2, as free molecules, changing the group R"], "definition": "A binding energy is the energy that takes one electron out of that atom's core shell, with the other electrons relaxed and the nuclei held, as in the main line of an X-ray photoelectron spectrum (XPS). It counts from the vacuum level. A shift is this line less the other, so that a positive one is a higher binding energy. Its initial-state part is the change in the depth of the shell's Kohn–Sham level without a hole, and its final-state part is the rest, which is negative where the hole is better screened. Satellites, multiplets and vibrations are left out.", "method": "Plane-wave PAW DFT in VASP 6.6.1, in r²SCAN, HSE06, RPBE and PBEsol, all on that one structure, with a cutoff of 450 eV, real-space projectors, Gaussian smearing of 0.05 eV and a cube 13 Å wide, with the Coulomb kernel cut off. The PAW files are C, N_GW and H. Each energy is the difference of two self-consistent total energies, with and without the hole (ΔSCF). The hole is spherical and has no spin, and the rest of the core is frozen. The runs have no spin. The electron leaves the molecule. With a hole the bands' fillings are held, with few or no empty bands, so VASP's warnings of too few bands and of their order are expected. The energy is minimised until a step gains under 3 meV, or for at most 40 steps (twice, if those still gain over 30), in PBEsol from the ground state's orbitals, and then in each other functional from the last one's. That aims at the state which grows out of the ground state, though where the hole pulls an empty level down, electrons can drift into it. Charges are Bader's, from critic2, and count the hole's own. They're only a rough guide to a shift, since a hole makes its atom's basin swell, and the border between two atoms of one element moves easily.", "scale": "The calculation gives only differences, so each functional is made to match one measured line of each element, which no shift depends on: C 1s at 290.84 eV in CH4 gas (as given by Wang and Chong, 2025); N 1s at 405.52 eV in NH3 gas (as given by Jana and Herbert, 2023).", "known_errors": "Our lab check was on free molecules. r²SCAN missed 90 measured shifts between two gases or two atoms of one by 0.14 eV on average, or 7% of their mean size (HSE06 by 0.16 eV, RPBE by 0.21 eV and PBEsol by 0.17 eV), and by 0.8 at most, and had the right sign in 86 of the 86 of 0.2 eV or more. That met our own marks. On the molecules by which we chose the PAW files, r²SCAN's shifts differed on average from those of all-electron PySCF, whose whole core relaxes, by 0.05 eV for C (1%; 10 molecules; 0.03 eV in the final-state part alone) and 0.04 eV for N (1%; 8 molecules; 0.02 eV in the final-state part alone). A line also depends on its structure: bonds 0.02 Å shorter moved one molecule's Hf 4f by 0.22 eV.", "second_code": "PySCF repeated the shifts on the same structures, also with a spherical hole that has no spin, but always in the line's own shell, and with the whole core relaxed. Its r²SCAN has all electrons, scalar relativity (X2C), and Dyall's triple-zeta basis, with its core functions on the hole's atom. That missed 84 of our check's measured shifts by 0.14 eV on average, or 7%, where VASP's r²SCAN missed them by 0.13. Its CCSD(T) correlates the valence of a Hartree–Fock state, in which our own script holds the hole as a fixed potential. It has no relativity, and def2-TZVP, which is uncontracted on the hole's atom. That missed 59 of our check's measured shifts by 0.07 eV on average, or 3%, where VASP's r²SCAN missed them by 0.10.", "lines": [{"line": "C 1s", "atom": "C1", "which_is": "C bonded to 3 H and N", "atoms_like_it_with_itself": 1, "bond_lengths_ang": {"H": [1.09, 1.09, 1.1], "N": [1.46]}, "binding_energy_eV": {"r²SCAN": 291.61, "HSE06": 291.62, "RPBE": 291.57, "PBEsol": 291.61}, "shifts": [{"from": "free CH4's C bonded to 4 H", "eV": {"r²SCAN": 0.77, "HSE06": 0.78, "RPBE": 0.73, "PBEsol": 0.77}, "initial-state_part_in_r²SCAN_eV": 0.96, "final-state_part_in_r²SCAN_eV": -0.19}], "that_shift_in_PySCF": {"eV": {"r²SCAN": 0.75, "CCSD(T)": 0.74}}, "in_r²SCAN": {"bader_charge_without_and_with_the_hole_e": [0.38, -0.76]}}, {"line": "N 1s", "atom": "N2", "which_is": "N bonded to 2 H and C", "atoms_like_it_with_itself": 1, "bond_lengths_ang": {"H": [1.01, 1.01], "C": [1.46]}, "binding_energy_eV": {"r²SCAN": 405.1, "HSE06": 405.11, "RPBE": 405.08, "PBEsol": 405.15}, "shifts": [{"from": "free NH3's N bonded to 3 H", "eV": {"r²SCAN": -0.42, "HSE06": -0.41, "RPBE": -0.44, "PBEsol": -0.37}, "initial-state_part_in_r²SCAN_eV": 0.04, "final-state_part_in_r²SCAN_eV": -0.46}], "that_shift_in_PySCF": {"eV": {"r²SCAN": -0.42, "CCSD(T)": -0.42}}, "in_r²SCAN": {"bader_charge_without_and_with_the_hole_e": [-1.15, -1.18]}}], "agreement_of_the_functionals": {"shifts_whose_sign_they_agree_on": 2, "shifts_whose_sign_they_disagree_on": 0, "their_mean_span": "0.06 eV, or 10% of the shifts' mean size"}, "structure": {"about": "In Å. The atoms with lines are numbered.", "atoms": ["C1 0.00 0.00 0.00", "N2 1.44 -0.03 -0.27", "H -0.54 0.86 -0.43", "H -0.46 -0.91 -0.39", "H -0.16 0.01 1.08", "H 1.88 0.81 0.09", "H 1.60 -0.03 -1.27"]}, "run_times": ["a molecule's ground state and core hole in PySCF, in r²SCAN, 2 runs (7 atoms): 12 to 14 s each on 16 vCPUs (AMD EPYC).", "a molecule's ground state and core hole in PySCF, in CCSD(T), 2 runs (7 atoms): 16 to 29 s each on 16 vCPUs (AMD EPYC, Intel Xeon)."]}